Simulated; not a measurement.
{"film": "amorphous In–Ga–Zn oxide (In:Ga:Zn = 4:1:1)", "atoms_in_a_cell": {"In": 48, "Ga": 12, "Zn": 12, "O": 102}, "method": "Plane-wave PAW calculations in our DFT code, on periodic amorphous cells of about 72 metal atoms, which a learned potential quenched and r²SCAN relaxed. The other methods are single points there, and the nuclei are at rest. DD-PBE0 has 1/ε∞ of exact exchange, and HISS is a double range-separated hybrid. DD-RSH-CAM has Thomas and Fermi's range here, counting the d shells, which isn't fitted to ε(q) as the published method's is. In the gaps that share is 0.257 and that range 1.28 Å⁻¹, while for ε∞ DD-PBE0's share is 1.11 over r²SCAN's ε∞ of the cell. The structures are from the one k-point (¼, ¼, ¼), and the levels and masses from a 2×2×2 mesh that includes Γ. Permittivities are by perturbation theory, with the field on a shifted 2×2×2 mesh. The middle of the smooth cutoff is at 540 eV, or 510 in the hybrids and 570 in TASK, and the ageing's trials were at 330.", "film's_making": "The film is modelled by 7 cubic, periodic and stoichiometric cells of 174 atoms, with no surface and no hydrogen of their own. A learned potential cooled each from a melt, at 10 K/ps from 1,900 to 700 K, at no pressure. 1 more of this film's cells was dropped for beginning to crystallise. r²SCAN relaxed the cells to zero pressure, though a cube keeps a shear stress of about 1 GPa, and aged them: it put a vacancy (neutral, and +2) or a proton at each O, or a hydride beside each metal atom, relaxed, undid that and relaxed again, and kept any form that was over 0.04 eV lower with no O–O or metal–metal bond. A wider search can still find lower ones. A sputtered or ALD film isn't made so, and its structure may differ.", "definitions": "The gap is from the highest filled level to the lowest empty one. The former is a localised tail state, so it isn't a Tauc gap. An edge's zero is the electrostatic potential within 0.5 Å of the O nuclei, less the free atom's, as a mean. It depends on the PAW datasets, so only changes between films in one method mean anything. Those aren't band offsets, since the zero moves with O's neighbours, as a core level does. The mass is the mean of three at the conduction band's minimum, with no carriers. The ions' part is harmonic and at fixed strain, and one soft mode can raise it greatly, so a film's is its cells' median. A metal atom is bonded to each O within 2.65 Å for In, 2.4 for Ga and 2.5 for Zn. The number of atoms that a state is spread over is the inverse of the sum of their shares' squares. Bragg strength is the mean of the three largest |⟨exp(ik·r)⟩|², and crystal-like atoms are counted by Steinhardt's q₆, each for the more ordered of the cations and the anions. A cell that passed 0.35 or 25% was dropped.", "known_errors": "In one cell of InGaZnO₄, Γ alone gave gaps within 0.05 eV (1.1%) of this mesh's in r²SCAN, TASK, HSE06, PBE0, DD-RSH-CAM and G₀W₀, and finer meshes raised r²SCAN's ε∞ by 0.4%. G₀W₀'s gap there, at Γ, was 21% wider from HSE06 than from r²SCAN. Before any ageing, eight cells of InGaZnO₄ that were three times as large had mean gaps at Γ 11 ± 4% narrower in r²SCAN and 7 ± 2% in HSE06 than eight of this size (with standard errors). So the gap isn't converged in size, probably since a larger cell holds a deeper tail state. In r²SCAN those cells were 1.3 ± 0.8% denser, and their mean bonds 0.1 to 0.2% longer. For ten cells drawn at random across the films, r²SCAN in VASP (at 600 eV, with its own PAW datasets) gave gaps at Γ 1.2 to 2.7% narrower than our DFT code's, and pressures of 0.8 to 1.1 GPa, which our DFT code's stiffnesses turn into 0.8 to 1.2% more volume. With harder datasets, at 750 eV and Γ alone, one of them had −0.6 GPa.", "lab_check": "Against measured films, r²SCAN's densities of InGaZnO₄, In₂O₃ and Ga₂O₃ were 2.3% off and the peaks of six bond lengths 0.9% (root mean squares), within our bars of 5 and 2%. Ten measured gaps, of eight compositions from In:Ga:Zn 1:0:1 to Ga₂O₃, were compared with the nearest of ours. On average HSE06's were 21% too narrow, which misses our bar of 15%, r²SCAN's 56%, TASK's 25% and those of G₀W₀ on r²SCAN 6%, while HISS's were 8% too wide, DD-PBE0's 9% and DD-RSH-CAM's 34%. A measured gap is an extrapolated onset, which leaves out the tail states that set these. HSE06's changes with composition were off by 18% of the measured changes (0.14 eV), within our bar of 50%. With no bar set, for InGaZnO₄ and Ga₂O₃ the root of DD-PBE0's ε∞ was 3 to 5% under the refractive index at 620 to 980 nm, and that ε∞ with the ions' part was 1 and 10% over the static permittivity. The masses and edges weren't checked.", "cell": 5, "structure_in_r²SCAN": {"cube's_side_Å": 13.1745, "positions_Å": ["In 10.893 12.138 5.634", "In 10.471 0.805 2.497", "In 5.245 7.202 10.361", "In 8.524 7.457 9.162", "In 2.774 12.888 4.777", "In 7.566 3.017 2.180", "In 13.108 3.875 8.807", "In 2.512 0.613 10.393", "In 9.341 4.251 8.263", "In 7.994 9.540 5.855", "In 8.022 5.698 11.871", "In 5.560 9.235 3.735", "In 2.535 3.787 5.152", "In 8.413 6.276 2.624", "In 2.655 5.488 8.281", "In 3.229 10.429 10.586", "In 1.725 3.662 11.794", "In 5.557 0.268 10.546", "In 4.687 6.718 5.745", "In 5.103 5.934 2.619", "In 6.836 2.076 7.623", "In 3.190 11.723 7.812", "In 8.856 1.387 5.231", "In 0.025 12.330 2.120", "In 5.163 3.683 10.321", "In 10.212 12.313 11.208", "In 11.033 0.995 8.502", "In 4.001 5.605 12.804", "In 11.837 9.008 10.964", "In 13.062 2.091 4.557", "In 8.200 2.281 10.678", "In 7.764 0.328 0.181", "In 8.656 9.271 11.987", "In 5.519 9.094 7.716", "In 3.479 1.783 7.467", "In 0.437 8.635 2.137", "In 5.655 11.059 0.324", "In 1.377 7.148 11.207", "In 0.541 5.404 1.225", "In 12.927 7.329 8.238", "In 10.328 10.048 8.166", "In 10.266 3.736 0.251", "In 0.813 10.821 12.706", "In 8.177 12.386 7.821", "In 5.827 12.117 5.489", "In 7.687 4.630 5.348", "In 0.255 10.571 7.535", "In 10.790 4.271 3.527", "Ga 2.872 3.199 2.196", "Ga 6.588 7.917 0.903", "Ga 12.300 2.043 11.415", "Ga 2.325 7.118 3.975", "Ga 0.527 0.542 7.094", "Ga 2.596 8.622 8.027", "Ga 10.719 10.680 0.842", "Ga 10.311 8.738 3.280", "Ga 3.229 10.826 2.381", "Ga 5.375 2.170 4.608", "Ga 10.945 7.158 0.497", "Ga 2.894 0.196 0.478", "Zn 6.313 5.429 8.020", "Zn 12.690 8.624 5.393", "Zn 8.310 11.465 2.970", "Zn 11.139 5.491 10.742", "Zn 3.627 8.682 0.316", "Zn 12.213 5.229 6.332", "Zn 4.822 2.212 12.992", "Zn 2.483 9.961 5.323", "Zn 5.378 0.349 2.192", "Zn 9.750 7.002 6.102", "Zn 13.047 12.214 10.136", "Zn 12.984 2.496 1.337", "O 1.804 11.978 3.159", "O 1.661 5.637 12.579", "O 1.464 3.242 3.463", "O 9.752 9.085 10.145", "O 6.444 12.390 12.103", "O 3.500 1.657 1.439", "O 1.667 11.621 6.221", "O 3.703 7.218 7.435", "O 9.264 5.660 9.995", "O 0.977 8.652 6.887", "O 5.861 5.127 6.138", "O 12.778 2.025 7.860", "O 9.266 11.059 6.559", "O 6.981 3.713 8.998", "O 4.885 7.140 0.847", "O 11.978 4.262 1.764", "O 9.778 11.921 9.173", "O 9.069 8.505 7.460", "O 4.010 10.251 12.415", "O 7.018 9.460 0.087", "O 12.364 4.035 4.892", "O 9.210 4.318 1.987", "O 11.220 12.436 1.386", "O 2.039 0.430 8.296", "O 6.472 7.364 8.568", "O 10.596 8.795 12.844", "O 6.997 12.261 1.738", "O 9.211 8.332 4.671", "O 9.545 12.759 4.036", "O 3.967 10.823 4.210", "O 8.414 3.044 6.554", "O 10.340 2.270 4.013", "O 6.244 1.792 1.110", "O 8.460 5.795 7.147", "O 7.808 6.581 0.577", "O 11.324 4.734 8.031", "O 3.533 7.376 11.717", "O 12.019 11.117 11.428", "O 3.825 4.702 1.564", "O 1.798 1.415 5.680", "O 12.656 1.161 2.700", "O 4.904 0.421 4.069", "O 6.080 8.419 5.715", "O 3.823 3.632 12.022", "O 4.117 12.159 9.678", "O 6.805 4.903 3.175", "O 7.002 10.756 4.319", "O 4.064 12.226 1.377", "O 1.598 11.928 10.995", "O 9.382 5.518 4.485", "O 2.729 5.838 5.187", "O 4.591 5.345 9.181", "O 6.611 10.854 7.220", "O 3.767 0.652 12.082", "O 1.386 3.428 0.793", "O 8.998 0.704 11.746", "O 9.674 10.184 2.325", "O 11.817 10.351 6.209", "O 12.184 9.338 8.837", "O 12.151 3.764 10.747", "O 0.765 9.075 11.615", "O 12.627 10.353 1.153", "O 7.501 7.690 11.071", "O 1.769 7.362 9.188", "O 1.550 8.759 4.179", "O 0.614 5.503 7.529", "O 6.208 2.133 11.393", "O 4.407 9.000 9.509", "O 7.241 0.343 6.231", "O 9.921 0.457 6.859", "O 3.704 9.829 6.895", "O 4.217 7.448 3.799", "O 1.552 6.737 2.405", "O 11.643 2.186 13.111", "O 9.632 2.405 9.199", "O 11.705 0.571 10.486", "O 0.982 1.798 11.272", "O 1.978 10.271 8.861", "O 12.402 6.963 10.374", "O 12.750 7.219 0.730", "O 5.194 2.389 6.426", "O 4.212 1.855 9.459", "O 10.432 5.744 12.613", "O 11.714 7.154 6.386", "O 4.161 12.962 6.487", "O 4.132 3.280 3.852", "O 10.207 7.224 2.185", "O 8.978 1.634 1.365", "O 5.869 5.458 11.567", "O 12.556 0.298 5.553", "O 6.787 7.731 2.767", "O 2.106 9.707 1.264", "O 2.671 3.661 7.174", "O 7.139 0.598 9.098", "O 7.182 2.408 4.167", "O 12.098 8.830 3.589", "O 4.785 9.737 1.858", "O 1.198 12.718 0.443", "O 9.385 11.165 12.744", "O 8.577 3.703 12.185", "O 12.694 12.449 8.218", "O 1.679 4.414 9.860"], "greatest_shear_stress_from_being_held_cubic_GPa": 1.4}, "network_in_r²SCAN": {"percent_of_atoms_by_their_number_of_bonds": {"In": {"5": 42, "6": 58}, "Ga": {"4": 58, "5": 33, "6": 8}, "Zn": {"4": 50, "5": 50}, "O": {"3": 35, "4": 61, "5": 4}}, "bonds'_quartiles_Å": {"In–O": [2.112, 2.157, 2.224], "Ga–O": [1.84, 1.882, 1.938], "Zn–O": [1.976, 2.018, 2.084]}, "percent_of_linked_polyhedra_that_share": {"a corner": 68, "an edge": 31, "a face": 1}, "radius_of_a_cell's_widest_void_to_the_nuclei_Å": 2.8, "Bragg_strength": 0.2, "percent_of_crystal-like_atoms": 5, "mean_Bader_charges_e": {"In": 1.94, "Ga": 1.95, "Zn": 1.32, "O": -1.3}}, "edge_states_in_HSE06": {"highest_filled": {"atoms_that_it_is_spread_over": 12, "percent_on": {"In": 6, "Ga": 0, "Zn": 7, "O": 87}}, "lowest_empty": {"atoms_that_it_is_spread_over": 156, "percent_on": {"In": 37, "Ga": 5, "Zn": 6, "O": 52}}}, "warnings_on_these_values": ["permittivities: soft_polar_mode"], "values": {"gap, in eV": {"r²SCAN": 1.22, "TASK": 2.14, "HSE06": 2.22, "HISS": 3.11, "DD-PBE0": 2.98, "DD-RSH-CAM": 3.68, "G₀W₀ on r²SCAN": 2.58}, "valence edge against a reference at the O atoms, in eV": {"r²SCAN": -10.35, "TASK": -10.86, "HSE06": -11.09, "HISS": -12.09, "DD-PBE0": -11.55, "DD-RSH-CAM": -12.28}, "conduction edge against a reference at the O atoms, in eV": {"r²SCAN": -9.13, "TASK": -8.72, "HSE06": -8.87, "HISS": -8.98, "DD-PBE0": -8.57, "DD-RSH-CAM": -8.6}, "electron's effective mass, in m₀": {"r²SCAN": 0.212, "TASK": 0.265, "HSE06": 0.237}, "optical permittivity ε∞": {"r²SCAN": 4.26, "DD-PBE0": 3.87}, "ions' part of the static permittivity": {"r²SCAN": 9.7}, "density, in g/cm³": {"r²SCAN": 6.36}, "mean In–O bond, in Å": {"r²SCAN": 2.184}, "mean Ga–O bond, in Å": {"r²SCAN": 1.908}, "mean Zn–O bond, in Å": {"r²SCAN": 2.045}, "mean number of bonds of In": {"r²SCAN": 5.58}, "mean number of bonds of Ga": {"r²SCAN": 4.5}, "mean number of bonds of Zn": {"r²SCAN": 4.5}, "mean number of bonds of O": {"r²SCAN": 3.69}}, "ageing_in_r²SCAN": {"trials": 613, "of_which_lowered_the_cell": 3, "lower_forms_taken": 3, "each_cell's_fall_in_energy_eV": [0.9], "like_trials_afterwards_at_random_sites": 24, "falls_of_over_0.04_eV_in_those": []}, "note_on_the_runs": "A run of the ageing, or of its test, holds dozens to hundreds of relaxations, of which only the longest gives the steps and atoms below. A figure in a warning there is one run's.", "run_times": ["anneals by molecular dynamics, and relaxations with a learned potential, and not DFT, 7 runs (174 atoms): 132 to 1,214 s each on one shared H100.", "r²SCAN relaxation of the atoms and the volume, in our DFT code, 2 runs (174 atoms): 11 to 14 s each on one H200.", "r²SCAN relaxations that age the cell, in our DFT code, 2 runs (175 atoms): 1,079 to 1,214 s each on one H200.", "permittivities by perturbation theory, in r²SCAN and then DD-PBE0, in our DFT code (174 atoms): 202 s on one H200.", "single points in r²SCAN, TASK, HSE06, HISS, DD-PBE0, DD-RSH-CAM, with the search for lower states, in our DFT code (174 atoms): 217 s on one H200.", "G₀W₀ on r²SCAN, in our DFT code (174 atoms): 42 s on one H200.", "effective masses by perturbation theory, in r²SCAN, TASK and HSE06, in our DFT code (174 atoms): 28 s on one H200.", "r²SCAN relaxations that test the cell's ageing, in our DFT code (173 atoms): 116 s on one H200."]}